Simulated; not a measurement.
{"formula": "NbPt", "space_group": "Pmma", "property": "electric field gradients and quadrupole couplings", "method": {"name": "r²SCAN", "program": "dft", "known_error": "In our tests on 74 crystals, none a known magnet or with a U, 83 quadrupole couplings lay typically 10% from the measured ones, but small ones can be far off, and in four salts with nearly degenerate d orbitals Fe's Mössbauer splittings were mostly 1.6 to 3 times too large."}, "notes": ["The gradients are for atoms at rest. Vzz is the tensor's principal value of largest size. A coupling is the size of eQVzz/h, for the isotope's tabulated quadrupole moment Q (Stone, IAEA, INDC(NDS)-0833, 2021).", "Spin–orbit coupling is left out, which can move the gradients at and beside Pt. In our tests it moved some heavy elements' by next to nothing, and Bi's in Bi₂Se₃ by over half.", "The gradients are those of the magnetic state, whose order, uneven filling of the orbitals or slight distortion can give a site a gradient or an asymmetry that the structure's symmetry forbids. Where it makes a site's atoms differ, the largest is given. An NQR line leaves out the hyperfine field of that order, which would split it.", "The remaining notes are on the crystal's structure and ground state.", "A real form can lie above another if it is made at high pressure or temperature. DFT can also misrank two forms, as r²SCAN puts rutile above anatase, and hcp Co above bcc."], "caution": "The crystal's structure or ground state is in some doubt; see the notes after the results.", "values": {"sites": {"Nb": {"Vzz_1e21_V_per_m2": -4.23, "asymmetry": 0.22, "Vzz_axis": "along a", "isotope": "93Nb", "quadrupole_coupling_size_MHz": 32.8, "highest_NQR_line_MHz": 5.44}, "Pt": {"Vzz_1e21_V_per_m2": null}}}, "structure": {"cell": {"a": 4.644, "b": 2.781, "c": 5.036}, "sites": [["Nb", "2e", 0.25, 0, 0.1795], ["Pt", "2f", 0.25, 0.5, 0.6727]], "relaxed_in": "r²SCAN", "starting_structure": "a calculated one from the Materials Project"}, "ground_state": {"method": "r²SCAN", "program": "dft", "energy_above_hull_meV_per_atom": 20, "magnetic_order": "ferromagnetic", "kind_of_order_is_decided_in_this_method": false}, "notes_on_the_results": {"notes": ["In 10²¹ V/m², Vzz comes out as +4.61 (asymmetry 0.16) at Pt. That isn't given as a value, since it's what is left of large parts that cancel, on which our codes have disagreed.", "By Löwdin's projections, Nb's d orbitals hold 4.32 electrons, and dxy + dx²−y² − (dxz + dyz)/2 − dz² is +0.02, with z along the axis of Vzz. These counts move charge from anions to cations, so they compare only between sites with like neighbours, and to about 0.03 electron. A positive imbalance makes Vzz more positive, but uneven p orbitals, which aren't counted, often outweigh it.", "The remaining notes are on the crystal's structure and ground state.", "The crystal lies 20 meV per atom above another structure of this formula, one built by analogy with a form of VPt, in space group P4/mmm.", "The magnetic order is undecided, since the lowest states are too close to rank with confidence. DFT often gives a metal weak moments that the real one lacks, so this one's may not be real."]}, "run_times": {"this_property": ["r²SCAN single point with electric field gradients, 2 runs (4 atoms, spin-polarised): 1.8 min (5,928 k-points) and 2.5 min (15,232 k-points) on 16 vCPUs (Intel Xeon).", "r²SCAN single point (4 atoms, 3,240 k-points, spin-polarised): 20 s on 16 vCPUs (AMD EPYC).", "Together these used 74 vCPU-minutes."]}}